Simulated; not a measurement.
{"material": "amorphous SiO₂/largely crystalline HfO₂ with an oxide layer of 50% Ba and 50% Ca", "family": "dipole layers between amorphous silica and largely crystalline hafnia", "design": {"dopant": "Ca", "codopant": "Ba", "share": 50}, "added_cations_1e14_per_cm2": {"Ba": 3.63, "Ca": 3.63}, "method": "Learned potentials made this structure. NEP89 quenched the two films, and PET-MAD relaxed them, and then, with every mass set to 25 u, melted the middle of the stack at 5000 K, held it at 3200 K for 4.5 ps, cooled it to 1400 K in 9 ps and then to 100 K, and relaxed it. r²SCAN at 500 eV (PAW, Γ point, dipole correction) then relaxed it for up to 12 steps, towards 0.12 eV/Å. Atoms tagged 0 stayed where the potentials put them, and those tagged 2 moved as one body. The undoped stacks' and crystalline oxides' values were calculated beforehand in the DFT code, with the same PAW files. A threshold shift is the vacuum step of a blank, which is the same stack with a layer of HfO₂, less this stack's.", "check_against_measurements": "This method missed its check: for six elements, differences between mean shifts were 0.32 V off, where 0.25 was allowed and predicting no change gives 0.44. That supports a large change's direction, and not its size. The other quantities are unchecked. No measured shift was compared for Ba. No measured shift was compared for Ca.", "limits": "There is no silicon channel, gate metal or fixed charge, and the layer was put at the interface by hand. The potentials have no explicit long-range electrostatics. PET-MAD's energies favour large dipoles more than r²SCAN's do, so it probably exaggerates differences between layers. The slab's free faces can set its gap. The melt's height is fixed by an assumed volume for each oxide, which the added thickness mostly repeats.", "note": "This is one small glass. Its step scatters from glass to glass by 0.6 to 1.2 V, depending on the layer, so only the mean of many is a prediction. A state's shares are as the DFT code divides it among the atoms, and another division would give other shares.", "zero_of_the_shifts": "The blank only adds HfO₂ to HfO₂, which should shift nothing, yet its vacuum step lies 0.26 ± 0.05 V from that of the stack with no layer, for an unknown cause. So the zero of these shifts is unsure by about that much, and those from the blank were mostly more negative than the measured ones.", "threshold_shift_of_all_cells_V": {"mean": -1.093, "standard_error": 0.077, "cells": 128, "mean_from_the_stack_with_no_layer": -0.828}, "r2SCAN": {"vacuum_step_hafnia_less_silica_eV": 0.27, "slab_gap_eV": 3.737, "highest_filled_state_shares": {"O": 0.93, "Si": 0.01, "Hf": 0.02, "Ba": 0.01, "Ca": 0.03}, "lowest_empty_state_shares": {"O": 0.6, "Si": 0.39, "Hf": 0.0, "Ba": 0.0, "Ca": 0.0}, "threshold_shift_V": -1.888, "largest_force_left_eV_per_angstrom": 0.114, "dopants": {"Ba": {"effective_coordination_number": 6.05, "oxygen_bond_angstrom": 2.75, "share_of_its_oxygens_on_Si": 0.45, "share_of_its_oxygens_on_Hf": 0.64}, "Ca": {"effective_coordination_number": 4.89, "oxygen_bond_angstrom": 2.305, "share_of_its_oxygens_on_Si": 0.65, "share_of_its_oxygens_on_Hf": 0.65}}, "Si_O_Si_bridges": 42, "oxygens_on_one_Si": 12, "O_O_bonds": 0}, "structure_from_the_learned_potentials": {"cell_angstrom": [10.5, 10.5, 30.0], "elements": "O O O O O O Si Si O Si Si O Si Si O O O Si O O O O O Si O Si O O O O O O Si O O Si Si Si O Si O O O O Si O O O Si O O Si Si Si O Si O O O Si O Si O O O Si O O O Si O O O Hf O Hf O O Hf O O O O O Hf Hf O O O O O O Hf O Hf O O O O Hf O O O O O O Hf Hf Hf Hf O O Hf O O O Hf Hf O O O Hf O O O Hf Hf Hf O Hf O O O Hf Hf O O Hf O O O O O Hf Ba O Ba O Ba O Ca Ca O O O Ca O Ba O Ca", "tags": "0100101101011100000011111000011001011101100101010000111000100011111111112112211222121222121121121111222111121211222221222121222221211211121121111111111111111111", "positions_angstrom": [[6.141, 8.973, 7.795], [9.694, 1.276, 14.012], [9.391, 1.949, 9.554], [10.166, 5.298, 6.749], [7.682, 5.012, 13.236], [6.963, 2.756, 8.907], [8.367, 3.209, 9.622], [10.277, 7.047, 11.768], [1.742, 6.793, 5.976], [4.12, 8.674, 10.993], [8.683, 5.002, 7.355], [8.934, 0.375, 11.638], [10.196, 0.468, 12.711], [4.712, 8.026, 16.279], [5.403, 3.307, 6.949], [3.148, 7.397, 8.153], [1.824, 9.548, 8.478], [3.17, 6.574, 6.749], [3.683, 3.306, 8.927], [4.172, 9.455, 9.544], [5.165, 9.238, 12.102], [6.092, 0.379, 13.921], [8.615, 6.962, 15.426], [3.534, 3.539, 10.615], [4.441, 7.104, 10.715], [0.199, 6.823, 6.499], [8.494, 9.266, 7.071], [4.538, 7.1, 6.02], [6.724, 8.22, 5.499], [3.02, 0.146, 13.437], [0.995, 6.392, 12.576], [7.877, 6.436, 7.133], [0.592, 8.653, 9.065], [2.329, 4.518, 11.181], [10.077, 9.801, 9.548], [9.074, 0.409, 10.005], [8.461, 8.078, 14.287], [5.692, 9.362, 13.709], [7.638, 0.006, 9.309], [7.981, 5.159, 11.701], [4.604, 8.871, 14.846], [3.407, 5.007, 7.0], [8.854, 4.558, 8.928], [1.754, 4.221, 13.828], [5.357, 8.448, 6.438], [9.275, 7.788, 12.847], [4.016, 9.436, 6.78], [3.673, 2.188, 11.424], [8.147, 7.855, 6.289], [7.968, 3.675, 6.669], [6.979, 1.038, 6.962], [7.304, 10.127, 7.782], [1.957, 10.197, 12.376], [5.357, 5.807, 10.38], [6.877, 8.228, 13.811], [4.506, 4.257, 7.916], [0.11, 7.644, 7.901], [5.345, 5.358, 8.829], [6.843, 6.061, 10.932], [3.329, 9.028, 8.228], [9.567, 7.525, 5.521], [6.842, 2.643, 7.297], [3.444, 8.641, 17.109], [0.452, 7.758, 10.45], [0.583, 9.618, 13.144], [9.397, 0.483, 15.513], [4.863, 4.444, 11.122], [4.649, 6.448, 15.865], [7.974, 3.577, 11.138], [2.182, 5.296, 12.651], [0.339, 0.284, 16.238], [3.462, 5.997, 13.319], [10.378, 3.565, 24.499], [2.963, 5.224, 15.429], [10.012, 7.303, 19.754], [10.376, 10.255, 22.973], [5.127, 9.137, 22.686], [6.833, 5.129, 20.914], [5.282, 6.301, 20.318], [5.126, 6.415, 22.487], [5.127, 3.885, 22.677], [6.875, 3.566, 24.496], [10.022, 1.786, 19.171], [8.626, 9.14, 22.681], [5.422, 1.377, 20.207], [6.877, 5.004, 22.967], [10.379, 6.371, 24.439], [10.374, 1.122, 24.45], [7.308, 1.991, 19.376], [1.626, 9.135, 22.682], [10.375, 3.084, 16.743], [3.394, 5.383, 20.789], [1.626, 7.663, 24.07], [3.379, 0.31, 20.712], [3.213, 4.356, 18.874], [8.628, 3.89, 22.684], [6.833, 10.27, 20.804], [4.875, 8.234, 19.865], [8.924, 9.5, 14.952], [6.63, 9.021, 18.932], [5.134, 1.164, 22.489], [8.627, 6.418, 22.484], [3.374, 8.811, 24.501], [1.882, 2.808, 19.23], [2.07, 8.317, 19.904], [2.811, 1.427, 15.935], [8.647, 2.929, 17.821], [1.627, 2.416, 24.075], [8.691, 5.886, 20.244], [5.126, 7.664, 24.073], [1.787, 5.778, 18.674], [1.017, 1.002, 11.838], [10.379, 5.002, 22.967], [3.377, 6.368, 24.442], [1.631, 6.412, 22.484], [10.375, 8.812, 24.497], [3.377, 10.249, 22.972], [1.436, 1.17, 20.274], [6.876, 6.372, 24.441], [6.877, 8.813, 24.499], [8.628, 1.17, 22.489], [1.476, 2.022, 17.26], [1.629, 3.883, 22.68], [10.417, 5.052, 20.93], [3.378, 3.563, 24.498], [3.378, 5.001, 22.968], [8.626, 7.668, 24.069], [5.128, 2.418, 24.071], [3.379, 1.121, 24.442], [8.698, 0.608, 20.143], [1.623, 1.163, 22.492], [8.677, 4.824, 18.59], [4.919, 5.472, 18.561], [6.877, 10.255, 22.974], [3.382, 9.43, 19.075], [10.461, 10.419, 20.903], [2.74, 3.858, 16.937], [8.627, 2.417, 24.076], [5.198, 0.093, 18.649], [1.891, 0.285, 18.501], [6.881, 1.123, 24.45], [2.596, 9.038, 11.439], [4.546, 2.867, 19.436], [1.305, 6.554, 20.365], [0.072, 7.89, 17.367], [6.099, 8.281, 17.071], [9.792, 4.706, 14.841], [4.499, 3.785, 14.663], [6.074, 1.512, 11.703], [7.153, 7.127, 19.387], [3.026, 2.35, 13.787], [6.851, 5.828, 17.319], [8.318, 1.24, 16.408], [7.362, 3.791, 16.567], [9.394, 5.781, 11.256], [2.332, 9.861, 15.412], [1.458, 6.386, 15.707], [5.579, 1.955, 16.247], [8.459, 9.734, 18.752], [5.596, 5.505, 13.846]]}, "structure_after_r2SCAN": {"cell_angstrom": [10.5, 10.5, 30.0], "elements": "O O O O O O Si Si O Si Si O Si Si O O O Si O O O O O Si O Si O O O O O O Si O O Si Si Si O Si O O O O Si O O O Si O O Si Si Si O Si O O O Si O Si O O O Si O O O Si O O O Hf O Hf O O Hf O O O O O Hf Hf O O O O O O Hf O Hf O O O O Hf O O O O O O Hf Hf Hf Hf O O Hf O O O Hf Hf O O O Hf O O O Hf Hf Hf O Hf O O O Hf Hf O O Hf O O O O O Hf Ba O Ba O Ba O Ca Ca O O O Ca O Ba O Ca", "tags": "0100101101011100000011111000011001011101100101010000111000100011111111112112211222121222121121121111222111121211222221222121222221211211121121111111111111111111", "positions_angstrom": [[6.141, 8.973, 7.795], [9.802, 1.156, 13.99], [9.391, 1.949, 9.554], [10.166, 5.298, 6.749], [7.728, 4.944, 13.187], [6.963, 2.756, 8.907], [8.366, 3.193, 9.604], [10.364, 6.982, 11.745], [1.742, 6.793, 5.976], [4.194, 8.661, 10.976], [8.683, 5.002, 7.355], [8.976, 0.369, 11.634], [10.265, 0.385, 12.656], [4.87, 7.814, 16.157], [5.403, 3.307, 6.949], [3.148, 7.397, 8.153], [1.824, 9.548, 8.478], [3.17, 6.574, 6.749], [3.683, 3.306, 8.927], [4.172, 9.455, 9.544], [5.241, 9.179, 12.082], [6.162, 0.224, 14.065], [8.653, 6.826, 15.397], [3.648, 3.464, 10.614], [4.506, 7.088, 10.685], [0.199, 6.823, 6.499], [8.494, 9.266, 7.071], [4.538, 7.1, 6.02], [6.724, 8.22, 5.499], [3.069, -0.008, 13.397], [1.089, 6.306, 12.517], [7.877, 6.436, 7.133], [0.592, 8.653, 9.065], [2.425, 4.439, 11.141], [10.077, 9.801, 9.548], [9.057, 0.406, 10.003], [8.524, 7.95, 14.262], [5.782, 9.248, 13.656], [7.638, 0.006, 9.309], [8.055, 5.156, 11.661], [4.68, 8.622, 14.719], [3.407, 5.007, 7.0], [8.854, 4.558, 8.928], [1.857, 4.116, 13.76], [5.357, 8.448, 6.438], [9.357, 7.643, 12.852], [4.016, 9.436, 6.78], [3.839, 2.132, 11.432], [8.147, 7.855, 6.289], [7.968, 3.675, 6.669], [6.979, 1.038, 6.962], [7.304, 10.127, 7.782], [2.003, 10.08, 12.33], [5.415, 5.796, 10.374], [6.971, 8.104, 13.726], [4.506, 4.257, 7.916], [0.11, 7.644, 7.901], [5.345, 5.358, 8.829], [6.914, 6.058, 10.902], [3.329, 9.028, 8.228], [9.567, 7.525, 5.521], [6.842, 2.643, 7.297], [3.615, 8.409, 16.999], [0.48, 7.738, 10.433], [0.602, 9.494, 13.026], [9.526, 0.318, 15.457], [4.954, 4.423, 11.111], [4.766, 6.234, 15.771], [8.04, 3.582, 11.121], [2.269, 5.207, 12.593], [0.476, 0.083, 16.155], [3.531, 5.919, 13.28], [10.725, 3.296, 24.283], [3.032, 5.109, 15.345], [10.333, 7.087, 19.63], [10.724, 9.987, 22.758], [5.474, 8.868, 22.47], [7.169, 4.869, 20.694], [5.621, 6.047, 20.115], [5.473, 6.146, 22.271], [5.474, 3.617, 22.461], [7.222, 3.297, 24.28], [10.334, 1.53, 18.847], [8.974, 8.872, 22.465], [5.748, 1.143, 20.03], [7.224, 4.735, 22.751], [10.726, 6.103, 24.223], [10.722, 0.853, 24.234], [7.628, 1.799, 19.232], [1.973, 8.867, 22.466], [10.572, 2.917, 16.526], [3.741, 5.098, 20.581], [1.973, 7.394, 23.855], [3.715, 0.076, 20.534], [3.532, 4.121, 18.689], [8.975, 3.622, 22.469], [7.175, 10.024, 20.57], [5.176, 7.981, 19.678], [9.022, 9.358, 14.896], [6.916, 8.796, 18.755], [5.482, 0.896, 22.274], [8.974, 6.149, 22.268], [3.721, 8.543, 24.285], [2.158, 2.609, 19.092], [2.351, 8.093, 19.754], [2.938, 1.246, 15.839], [8.859, 2.75, 17.641], [1.974, 2.148, 23.859], [9.018, 5.652, 20.055], [5.473, 7.396, 23.858], [2.147, 5.571, 18.466], [1.105, 0.928, 11.821], [10.726, 4.733, 22.752], [3.724, 6.1, 24.227], [1.978, 6.144, 22.269], [10.722, 8.544, 24.282], [3.724, 9.981, 22.757], [1.797, 0.939, 20.115], [7.223, 6.103, 24.226], [7.224, 8.545, 24.283], [8.975, 0.901, 22.274], [1.601, 1.827, 17.172], [1.976, 3.614, 22.465], [10.745, 4.788, 20.701], [3.725, 3.294, 24.282], [3.725, 4.733, 22.752], [8.973, 7.399, 23.853], [5.475, 2.149, 23.856], [3.726, 0.852, 24.226], [9.038, 0.379, 19.898], [1.97, 0.894, 22.276], [8.984, 4.654, 18.36], [5.254, 5.203, 18.367], [7.224, 9.987, 22.758], [3.675, 9.184, 18.938], [10.789, 10.219, 20.676], [3.01, 3.655, 16.753], [8.974, 2.149, 23.86], [5.504, -0.142, 18.477], [2.197, 0.053, 18.341], [7.228, 0.854, 24.234], [2.644, 8.921, 11.406], [4.852, 2.541, 19.102], [1.63, 6.298, 20.168], [0.276, 7.893, 17.338], [6.276, 8.073, 16.903], [9.913, 4.642, 14.772], [4.761, 3.529, 14.308], [6.235, 2.135, 12.512], [7.468, 6.908, 19.197], [3.04, 2.19, 13.721], [7.177, 5.683, 17.122], [8.451, 1.059, 16.358], [7.592, 3.621, 16.377], [9.48, 5.727, 11.21], [2.508, 9.682, 15.368], [1.553, 6.237, 15.634], [5.618, 1.872, 16.348], [8.762, 9.489, 18.518], [5.663, 5.501, 13.748]]}, "run_times": ["melt and quench of 2 cells with the learned potential PET-MAD, 64 runs (160 atoms): 1,966 to 6,242 s each on 4 vCPUs (AMD EPYC, Intel Xeon).", "r²SCAN relaxation, 128 runs (160 atoms): 118 to 1,112 s each on 16 vCPUs (AMD EPYC, Intel Xeon).", "HSE06 single point, 4 runs (160 atoms): 519 to 1,405 s each on 16 vCPUs (AMD EPYC, Intel Xeon)."]}